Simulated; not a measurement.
{"formula": "Nb6FeCu", "space_group": "I4/mmm", "property": "Bader charges", "method": {"name": "r²SCAN, with Bader's analysis of the density", "program": "our DFT code", "known_error": "In our tests on over 100 crystals, our DFT code's and VASP's mean charges of an element differed by 0.01 e in the median, and by about 0.3 e at most, in perchlorates, where our DFT code's match a calculation with all the electrons."}, "notes": ["Sites are numbered by element in the order of the structure's list, and are given only where an element's atoms differ by 0.05 e or more.", "A Bader charge is not an oxidation state: in a salt it's usually smaller, and in an alloy it also counts how the atoms share the space.", "Our own script averages the atoms' charges, and gives any maximum of the density on a bond between two like atoms of a non-metal or metalloid to those atoms.", "Electrons between the atoms, as in an electride, count as an atom's unless the density has a maximum there.", "The remaining notes are on the crystal's structure and ground state.", "r²SCAN puts the magnetic metals Cr, Fe and Co too low in energy beside many of their compounds, so one that has been made can seem unstable, most of all where that element is among its competing phases.", "r²SCAN can give a metal moments that are too large, or that the real one lacks, and can choose the wrong order."], "values": {"mean_charges_e": {"Nb": 0.26, "Fe": -0.7, "Cu": -0.84}, "charges_of_unlike_sites_e": {"Nb1": 0.03, "Nb2": 0.37}, "mean_basin_volumes_Å3": {"Nb": 16.8, "Fe": 15.7, "Cu": 15.5}}, "structure": {"cell": {"a": 4.642, "c": 12.273}, "sites": [["Nb", "4e", 0, 0, 0.248], ["Nb", "8g", 0, 0.5, 0.1202], ["Fe", "2a", 0, 0, 0], ["Cu", "2b", 0, 0, 0.5]], "relaxed_in": "r²SCAN", "starting_structure": "a calculated one from the Alexandria database"}, "ground_state": {"method": "r²SCAN", "program": "our DFT code", "energy_above_hull_meV_per_atom": 96, "magnetic_order": "antiferromagnetic"}, "run_times": {"this_property": ["Our DFT code, r²SCAN single point with Bader charges (16 atoms, 324 k-points, spin-polarised): 60 s on 16 vCPUs (Intel Xeon)."]}}